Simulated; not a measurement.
{"formula": "Y2Cu3ZnGe4", "space_group": "P-4m2", "property": "relaxed structure and formation energy", "method": {"name": "r²SCAN", "program": "dft", "known_error": "On alloys and other crystals with few anions or none in our tests, it missed measured formation enthalpies by 0.05 eV per atom and volumes by 1.5% on average. Its competing phases and elements may have used any of our builds. Put on one zero, their energies agreed within 0.13 meV per atom in nine of ten, but about one magnetic run in fifty ended in another state."}, "notes": ["A learned potential took the relaxation's first steps, and DFT finished it. No distortion of lower symmetry was looked for, except any that an order of spins or orbitals brings, so the crystal may be unstable against one.", "The hull is built from a list of measured and predicted phases of these elements, in the same method. Most of those were relaxed by a learned potential and then loosely by DFT, which in a few left the potential's cell as it was.", "In our tests the cohesive energies of 22 transition metals missed by 0.4 eV per atom on average, and a compound carries its elements' errors in proportion.", "The states at the Fermi level are averaged over about 0.1 eV.", "A label such as Cu1 counts that element's sites, in the structure's order.", "The formation energy is relative to hcp Y (ferromagnetic in r²SCAN, unlike the real metal; the moments lower that metal by about 40 meV per Y atom), fcc Cu, hcp Zn and diamond Ge.", "Our list of phases has no other structure of this formula, so none was compared."], "values": {"formation_energy_eV_per_atom": -0.501, "energy_above_hull_meV_per_atom": 35, "cohesive_energy_eV_per_atom": 4.19, "band_gap_eV": 0.0, "states_at_fermi_level_per_eV_per_atom": 0.22, "unenhanced_sommerfeld_coefficient_mJ_per_K2_per_mol_of_atoms": 0.53, "density_g_per_cm3": 7.04, "volume_Å3_per_atom": 17.08, "magnetic_order": "none", "dimensions_of_bonding": 3, "is_polar": false, "nearest_neighbours_Å": {"Cu–Ge": 2.34, "Zn–Ge": 2.5, "Y–Ge": 3.08}, "neighbours": {"Y": "8 Ge (4 at 3.08 and 4 at 3.30 Å), 6 Cu (4 at 3.10 and 2 at 3.30 Å) and 2 Zn at 3.30 Å", "Cu1": "4 Ge at 2.50 Å, 4 Zn at 2.86 Å and 4 Y at 3.30 Å", "Cu2": "5 Ge (1 at 2.34 and 4 at 2.46 Å) and 4 Y at 3.10 Å", "Zn": "4 Ge at 2.50 Å, 4 Cu at 2.86 Å and 4 Y at 3.30 Å", "Ge1 and Ge2": "4 Cu at 2.46 Å, 4 Ge at 2.86 Å and 4 Y at 3.30 Å [distorted cuboctahedron]", "Ge3": "3 Cu (1 at 2.34 and 2 at 2.50 Å), 2 Zn at 2.50 Å and 4 Y at 3.08 Å"}, "lowest_mixture_of_other_formulas": [{"formula": "YCu2Ge2", "space_group": "I4/mmm", "share_of_atoms": 0.708, "formation_energy_eV_per_atom": -0.552, "structure_is_from": "the Materials Project"}, {"formula": "Y4Zn5Ge6", "space_group": "Cmc2_1", "share_of_atoms": 0.219, "formation_energy_eV_per_atom": -0.639, "structure_is_from": "the Materials Project"}, {"formula": "Cu5Zn8", "space_group": "I-43m", "share_of_atoms": 0.044, "formation_energy_eV_per_atom": -0.126, "structure_is_from": "the Materials Project"}, {"formula": "Ge", "share_of_atoms": 0.029}], "energy_above_that_mixture_meV_per_atom": 35}, "structure": {"cell": {"a": 4.046, "c": 10.431}, "sites": [["Y", "2g", 0, 0.5, 0.2501], ["Cu", "1a", 0, 0, 0], ["Cu", "2g", 0, 0.5, 0.6347], ["Zn", "1b", 0.5, 0.5, 0], ["Ge", "1c", 0.5, 0.5, 0.5], ["Ge", "1d", 0, 0, 0.5], ["Ge", "2g", 0, 0.5, 0.859]], "relaxed_in": "r²SCAN", "before_relaxation": {"source": "a calculated one from the Alexandria database", "space_group": "P-4m2", "cell": {"a": 4.076, "c": 10.549}, "sites": [["Y", "2g", 0, 0.5, 0.2489], ["Cu", "1a", 0, 0, 0], ["Cu", "2g", 0, 0.5, 0.6359], ["Zn", "1b", 0.5, 0.5, 0], ["Ge", "1c", 0.5, 0.5, 0.5], ["Ge", "1d", 0, 0, 0.5], ["Ge", "2g", 0, 0.5, 0.8591]]}}, "notes_on_the_results": {"notes": ["No lower state came from starting with parallel spins."]}, "run_times": {"relaxation_and_ground_state": ["The learned potential PET-MAD, first guess at the structure, which DFT may not use (10 atoms): 9 s on 4 vCPUs (Intel Xeon).", "r²SCAN single point, 5 runs (10 atoms): from 11 s (196 k-points, light settings) to 22 s (486 k-points) on 4 vCPUs (AMD EPYC), summing to 90 s.", "r²SCAN relaxation (10 atoms, 256 k-points, 6 steps): 12 s on 16 vCPUs (AMD EPYC).", "r²SCAN single point with band energies (10 atoms, 256 k-points, bands at 126 k-points): 13 s on 16 vCPUs (AMD EPYC).", "Together these used 13 vCPU-minutes."]}}